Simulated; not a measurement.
{"film": "amorphous In–Ga–Zn oxide (In:Ga:Zn = 1:1:4)", "defect": "an oxygen vacancy", "method": "Plane-wave PAW DFT in VASP 6.6.1, with the potentials In_d, Ga_d_GW, Zn, O and H, at 450 eV, in a periodic amorphous cell of about 72 metal atoms, made self-consistent at the one k-point (¼, ¼, ¼). Each run begins with a rough one in PBEsol, which in a charged cell gives a BRMIX warning, as it starts from neutral atoms. Every run is a single point at a structure that r²SCAN relaxed in our DFT code, in a cell that a learned potential had quenched. A defect's structure is a minimum from a search about one site. It needn't be the lowest there, nor its charge the stable one. The cell has one defect for about 100 O, and a uniform background cancels any charge. Its O are matched to the perfect film's by the least movement, which also names any vacant site, and a distance from the defect is from the nearest of that site and its H. r²SCAN and LAK are meta-GGAs, and HSE06 is a screened hybrid. A quadrupole coupling, as NMR sees it, is C_Q = eQV_zz/h, where V_zz is the largest principal value in size of the electric field gradient at the nucleus, with the atoms at rest and no spin. η is that tensor's asymmetry, from 0 to 1, and near 1 the sign of C_Q means little. Q is 2.85783 for ²H, −25.58 for ¹⁷O, 772 for ¹¹⁵In, 107 for ⁷¹Ga and 122 for ⁶⁷Zn, in mb (Pyykkö, Mol. Phys. 116, 1328, 2018), the last good to 8%. The cores are frozen, so their polarisation is left out. The atoms described are any H, any hydroxyl's O, the nearest metal to any H on metal and, where electrons are trapped, the nearby metal or pair of metals whose spheres gain most s electrons in r²SCAN. Beside an H, those must also match the metals that hold the electrons in our DFT code. If that leaves no O or no metal, the most changed one is added, which is that within 4 Å whose 1s level the defect moves most, up or down. In, Ga and Zn count as bonded to O within 2.65, 2.35 and 2.5 Å, and to H within 2.45, 2.2 and 2.25, and H to O within 1.3.", "film's_making": "The film is modelled by 6 cubic, periodic and stoichiometric cells of 156 atoms, with no surface and no hydrogen of their own. A learned potential cooled each from a melt, at 10 K/ps from 1,900 to 700 K, at no pressure. 2 more of this film's cells were dropped for beginning to crystallise. r²SCAN relaxed the cells to zero pressure, though a cube keeps a shear stress of about 1 GPa, and aged them: it put a vacancy (neutral, and +2) or a proton at each O, or a hydride beside each metal atom, relaxed, undid that and relaxed again, and kept any form that was over 0.04 eV lower with no O–O or metal–metal bond. A wider search can still find lower ones. A sputtered or ALD film isn't made so, and its structure may differ.", "known_errors": "Against PySCF's r²SCAN with all electrons in 11 small molecules, the gradients at In, Ga and Zn were on average 10 to 12% too small with the usual potentials, and 2 to 4% with semicore ones, which free the next s and p shells. With either they were about 4% too small at O, and 3% too large at H. In four cells of amorphous InGaZnO₄, semicore potentials raised In's by 10%, Ga's by 9% and Zn's by 4%. No value here is corrected for that. In five defects' cells with the usual potentials, a cutoff of 600 eV or four k-points moved an element's in r²SCAN by under 1% on average. No larger cell was tried, and no second code has repeated a film.", "lab_check": "Against seven measured couplings of Zn, Ga and O in crystalline oxides and hydroxides, r²SCAN's median miss was 20%, which misses our bar of 15%, LAK's 20% and HSE06's 18%. r²SCAN's were 20 to 26% too small at three Ga, 43% at the one Zn, and up to 17% too large at three O. With semicore potentials, which we tried afterwards, its median miss was 18%. We found none at In or H, or in a film.", "series": "Quadrupole couplings: oxygen vacancies in amorphous In–Ga–Zn oxide (In:Ga:Zn = 1:1:4)", "cell": {"name": "cell 5, site 98", "atoms_with_no_defect": "In12 Ga12 Zn48 O84", "side_Å": 12.55, "film's_density_g/cm³": 5.7}, "charge": "0", "metals_about_the_vacant_site_in_the_perfect_film": "InZn3", "atoms_within_4_Å_of_the_defect_or_described_below,_by_their_numbers_in_this_cell,_xyz_in_Å": "the vacant site: 0.00 0.00 0.00; Zn 30: -0.92 -0.78 -0.90; Zn 51: -0.67 0.63 1.28; Zn 46: 0.61 1.21 -0.94; In 7: 1.03 -2.03 0.79; O 105: -0.27 -1.19 2.29; O 75: -0.49 -2.67 -0.49; O 131: 2.11 1.97 -0.04; O 89: -2.52 0.16 -1.58; O 94: -0.66 2.08 -2.19; O 149: 0.57 1.73 2.54; O 82: 1.99 0.65 -2.34; O 150: -0.28 -1.20 -2.92; O 125: 2.32 -1.99 -1.01; O 141: 2.66 -0.98 1.54; O 116: -2.21 1.42 2.37; Zn 57: -1.27 0.58 -3.29; Ga 21: 2.23 2.23 1.78; Zn 29: 0.66 0.01 3.61; In 0: 1.84 -1.37 -2.95", "nuclei": [{"nucleus": "¹⁷O of atom 105", "is": "the most changed O within 4 Å", "neighbours_(and_how_many_O_each_metal_has)": "Zn at 1.94 Å (4 O), Zn at 2.02 Å (4 O), Zn at 2.13 Å (3 O), In at 2.15 Å (5 O)", "from_the_defect_Å": 2.59, "in_the_perfect_film": "Zn at 1.91 Å (4 O), Zn at 2.00 Å (4 O), Zn at 2.11 Å (4 O), In at 2.16 Å (6 O)", "moved_from_there_Å": 0.14, "in_the_perfect_film_in_r²SCAN": {"C_Q_MHz": -3.03, "η": 0.68}, "C_Q_MHz": {"r²SCAN": -2.32, "LAK": -2.2, "HSE06": -2.35}, "η": {"r²SCAN": 0.76, "LAK": 0.7, "HSE06": 0.9}}, {"nucleus": "⁶⁷Zn of atom 30", "is": "a metal with a share of the trapped electrons", "neighbours": "O at 1.98, 1.98 and 2.16 Å; nearest metal Zn at 2.51 Å", "from_the_defect_Å": 1.51, "in_the_perfect_film": "O at 1.92, 1.93, 1.95 and 2.08 Å; nearest metal Zn at 2.73 Å", "moved_from_there_Å": 0.42, "s_electrons_gained_in_r²SCAN": 0.05, "in_the_perfect_film_in_r²SCAN": {"C_Q_MHz": 27.5, "η": 0.57}, "C_Q_MHz": {"r²SCAN": 25.7, "LAK": 26.5, "HSE06": 27.0}, "η": {"r²SCAN": 0.78, "LAK": 0.71, "HSE06": 0.71}}], "other_atoms_within_4_Å": {"columns": "the atom (and its neighbours), its distance from the defect in Å, C_Q in MHz in the perfect film in r²SCAN, the same here in r²SCAN, LAK and HSE06, and η here in r²SCAN", "rows": ["Zn 51 (3 O, was 4 O) 1.58 -29.3 -15.9 -16.9 -17.5 0.18", "Zn 46 (3 O, was 4 O) 1.65 20.5 -22.9 -22.8 -23.2 0.83", "In 7 (5 O, was 6 O) 2.41 -165 -219 -217 -231 0.80", "O 75 (InZn3) 2.76 3.45 4.09 3.87 4.23 0.44", "O 131 (InGaZn) 2.89 4.81 4.52 4.13 4.77 0.35", "O 89 (InZn3) 2.98 -3.96 -3.23 -3.02 -3.41 0.37", "O 94 (InZn3) 3.09 -1.38 1.21 1.22 1.16 0.78", "O 149 (GaZn3) 3.12 -2.91 -2.26 -2.09 -2.43 0.84", "O 82 (In2Zn2) 3.14 -1.78 -1.42 -1.29 -1.59 0.62", "O 150 (InGaZn2) 3.17 3.77 3.73 3.55 3.91 0.24", "O 125 (In2Ga) 3.22 -3.86 3.93 3.70 4.13 0.83", "O 141 (InGaZn) 3.22 3.62 3.57 3.32 3.70 0.23", "O 116 (In2Zn2) 3.54 2.89 2.87 -2.64 3.08 0.96", "Zn 57 (4 O) 3.58 -29.0 -28.3 -28.7 -29.5 0.79", "Ga 21 (4 O) 3.62 -10.5 10.3 10.4 10.7 0.98", "Zn 29 (4 O) 3.67 -15.8 14.7 15.1 15.1 0.73", "In 0 (5 O) 3.74 161 154 152 162 0.85"]}, "run_times": ["r²SCAN ground state, with core levels and field gradients, in VASP, 2 runs (155 to 156 atoms): 570 to 602 s each on 16 vCPUs (AMD EPYC).", "LAK ground state, with core levels and field gradients, in VASP (155 atoms): 613 s on 16 vCPUs (Intel Xeon).", "HSE06 ground state, with core levels and field gradients, in VASP (155 atoms): 2,747 s on 16 vCPUs (AMD EPYC)."]}